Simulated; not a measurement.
{"film": "TiSi2", "face": "C49-TiSi₂(021)", "precursor": "Ti(C6H6)2", "co_reactants": ["SiCl4", "H2"], "abbreviations": {"C6H6": "benzene, C6H6"}, "about": "A calculated cycle of thermal atomic layer deposition (ALD), in growth on one face of the film itself, so it says nothing of nucleation on another material. Its values are calculated, and use a measurement only where they say so. The precursor and the process may never have been tried, and volatility wasn't calculated. * marks an adsorbed species, (g) a gas and (s) a solid. Formulas show which atoms are joined, and no multiple bonds.", "caveat": "In rev-vdW-DF2's tests of this slab with Cl, CO and an adatom, a finer k-mesh than the energies' moved an energy of adsorption by up to 0.010 eV (0.7%), a wider cell (where the site was the same) by 0.01 eV (0.8%), and more held layers by 0.04 eV (3.3%), where the percentages are of those energies' mean size. By rev-vdW-DF2's static energies this ending would take up more Si even at the film's Si-poor limit, so a lone fragment here binds to a face that would probably be partly covered. The solid TiSi2 of a cycle's reactions is the usual form, against which this one's static energy is -0.015 eV an atom in rev-vdW-DF2. The film is taken to be this form of the crystal, though it may grow in another, or be amorphous.", "series": ["Thermal ALD on C49-TiSi₂(021) with SiCl4 and then H2, in which the metal's precursor changes", "Thermal ALD on C49-TiSi₂(021) from Ti(C6H6)2, in which the co-reactant changes", "Thermal ALD from Ti(C6H6)2 and SiCl4 and then H2, in which the film or its face changes"], "conditions": "Ti(C6H6)2 at 10 Pa for 2 s, then SiCl4 at 100 Pa for 10 s, then H2 at 100 Pa for 10 s, each followed by 5 s in vacuum.", "method": {"slab": "The slab was cut from the crystal at rev-vdW-DF2's lattice (a = 3.537, b = 13.585, c = 3.572 Å), and is 8.6 Å thick, with its lowest 56% of atoms held and Si outermost. In rev-vdW-DF2 it had the lowest surface energy, by only 0.1%, of 34 endings of 9 low-index faces that aren't polar, each in its smallest cell, at chemical potentials midway between those of the film's equilibria with its two neighbouring solids.", "dft": "Plane-wave PAW DFT in our DFT code. Each adsorbed fragment and each step was calculated alone on a slab about 11 to 14 Å wide. Learned potentials proposed poses and paths, and rev-vdW-DF2 gave the structures and the adsorbates' harmonic vibrations. r²SCAN+rVV10, optB88-vdW and RPBE are single points on those. optB88-vdW is close kin to rev-vdW-DF2, so their agreement shows little. RPBE has no dispersion, and can leave a molecule unbound on those structures, which acts as a false barrier to its landing, so its kinetics means little for bulky precursors.", "network": "The steps were listed by rule: the loss of each ligand, the scissions of small fragments, chosen transfers of H and of ligands, and the ways to volatile products. A step outside that list may be faster. A metal complex or silane that any of our cycles doses is taken only in the pose in which it lands, even where a step makes it on the face. Some have a form that is lower by 0.2 to about 2 eV, so such a step can be far too slow. A larger ligand breaks down only by the one or two routes that a rough search with the learned potential PET-MAD found easiest, and takes H in one order. That choice matters: for one Ru precursor, adding other cycles' carbon fragments cut the growth 7 to 600 times, and the precursor's own deposition thousands of times.", "rates": "Harmonic transition-state theory, on the adsorbates' own modes less a saddle's lowest, with those under 50 cm⁻¹ raised to that, and ideal gases with their full entropy. There's no tunnelling, and equivalent paths count once. Diffusion and a molecule's landing in its adsorbed state are assumed to have no barrier. An atom joins or leaves a solid, with no barrier, as a bare adatom. On a flat face a lone one usually lies well above the solid, so the last ligand may leave more easily at a real step or island. A metal atom can also do so with one of the face's O, as at a kink, and in a further run with one halogen. Either can give etching, which may or may not be real. Where DFT's layers of a compound film's own elements, or of Al or Zn, gather into islands, atoms also pass straight between those and the solids, which can speed etching as well as growth, though a step's values are a lone adatom's. Other atoms first have to leave theirs.", "simulation": "Our own mean-field rate equations, with 15 sites a nm² and nothing fitted to measurements, ran from the clean face for up to 100 cycles. Residues can go on building up for thousands, so even a growth that isn't marked as still changing may later fall, or stop. By-products never return, one with a metal, Si or B but no C or H leaves no faster than its vapour pressure in that functional allows (where it isn't also a reactant, and the calculated solids and 100 Pa of O2 can make it up; RPBE's is often many powers of ten above the others', and can give false etching), and the face keeps its structure. In a cycle, residues stay on top and block the face, and a solid that their chemical potentials favour is only noted. The precursor was also run by itself, on the steps that all its cycles on this face share, and once more with its metal's carbides, nitrides, oxides and phosphides free to grow and one atomic layer of the film within reach. Any carbon of its own can also become graphite, with no barrier, in a third such run, and in no other. In those three its own O, and its N except on a nitride, are crowded as its other fragments are. No other solid has a surface of its own, so the model can miss the growth of an oxide that ends a real window. The cycles ended sooner only where they repeated exactly, or were very slow to integrate. Any others are marked as still changing if their deposit varied by over 5% plus 0.005 atoms a nm² in the last 30, unless they swing. A swing's mean can depend on the time steps. The metal and each calculated compound of the film's two elements can grow, with no barrier to nucleation or to mixing, though a bare metal atom reaches a compound only through its pure solid, and one atomic layer of the earlier film can react in each cycle, or in the whole of a reactant's run by itself. Many windows rest on that depth. Si or B that nothing takes up stays adsorbed, so its dose limits itself by assumption. Bare foreign adatoms that are under 1e-20 a site name no solid, unless the face also holds islands of them, or bare carbon chains.", "crowding": "A fragment's binding weakens as in DFT's layers of it, or of one with the same two or more atoms other than H, and steeply beyond the densest, which a small cell can make too sharp for a large ligand. Any other, and NH3, is raised by the layer's spreading pressure times its van der Waals footprint, and if it's volatile by at most its binding. Any attraction in DFT's layers is left out, unless single atoms gather into islands. A gas with a calculated vapour pressure counts as volatile above 1e-4 Pa, a sharp switch that can itself start or stop the growth. Only this cycle's own layers lend their curves, so another cycle on this face may crowd the same fragment differently. A molecule that may lie on top of the layer takes almost no room, so one that evaporates slowly can pile up past a layer. A metal complex's saddle is raised as its reactants are, and any other by the mean of its two sides. There are no hydrogen bonds between unlike species, so NH3 and H2O are hindered too much. In 5678 of our rev-vdW-DF2 calculations of a fragment or a saddle in a layer of another, made after this rule was chosen, the mean rise was 0.52 eV, and 0.80 eV by this rule, whose mean error was 0.50 eV (77% of the rises' mean size). 40% of those layers were of O, CO, Cl or F, and 75% on pure metals. A full layer can jam, since a step's products need their whole size in it, which can give a false lack of growth. Growth can be very sensitive to those sizes: making one residue 7% smaller cut one cycle's a hundredfold, and giving fragments that differ only in H their own sizes, in place of one, moved some onsets by over 200 K, in several functionals alike. The model also assumes that H crowds only H, that bare metal atoms crowd only each other, that a co-reactant's own O, N, halogen, Si, B, Al or Zn species crowd only each other (but for O beside a halide or oxide precursor), and that all the rest crowd each other. In DFT's layers those groups do crowd each other. The assumption stands in for a real layer's defects and for reactions on top of it, so the groups' amounts can add up to more than a real face holds. One further run has a single group. Where a layer was calculated in two cells, and its lone fragment binds more strongly in the wider one than in the narrower, that gain is left out, as is any smaller repulsion."}, "checks_against_measurements": ["This model missed our pass mark against published processes (70% of each outcome right, and temperatures within 50 K, better than guessing their median and 75% in order). So did an earlier version, whose cases guided its changes. It ran at its own doses, on flat faces, and is fitted to no case, but wasn't built blind to any. Growth counted, self-limited or not, at any temperature that the paper tried, unless one foreign solid stayed favoured. The figures are rev-vdW-DF2's. Its new cases are too few for a pass. Of 6 processes that grew the metal, it grew it in 3, but all of those are just old cases with one more dose. In 6 that grew an oxide or a nitride, it grew no metal, but nothing else either. For 7 precursors, its temperatures of decomposition were a mean 219 K from the published ones (42% of the absolute temperature; +162 K with its sign), or 120 K (23%; +40 K) if their carbon can become graphite, against 85 K for guessing their median. Many of the published ones are only upper bounds, and one is disputed. On the old cases, which are no test of the changes, it grew the metal in 19 of the 24 that did (RPBE in 4, and rev-vdW-DF2 in 2 if every adsorbate crowds every other), and wrongly in 3 of the 11 that didn't. It was off by 78 K (16%; +58 K) in 18 lowest reported temperatures of growth, against 47 K for guessing, and by 267 K (50%; +255 K) in 8 of decomposition, or 126 K (24%; +37 K) with graphite, against 86 K. Temperatures outside 50 to 650 °C count as those ends, and without graphite 9 of the 15 precursors didn't decompose below 650 °C. Most of the processes that grew the metal burn the ligands of Ru, Rh or Ir, and none confirms the model's growth from a chloride, or of a silicide or an aluminide.", "The model also missed our pass mark on published processes for Co, Cu, Ni, Pt, W and four nitrides, with no silicide or aluminide among them. They were listed beforehand, but the model was then changed after runs on closely related cycles, and a few weren't calculated. In rev-vdW-DF2 it grew the metal in 13 of 15 that did (7 if every adsorbate crowds every other, and 4 in RPBE), though two of those were only a Cu precursor's own decomposition. The count stayed at 13 until more of nitrogen's steps were added, which made it 14, but that came after these results had been seen, so the gain is no test. It grew the metal in just 2 of 12 more that had been set aside as poorer tests. It grew a conducting nitride in 2 of 10 that did, and only from 450 °C. Of 28 that gave an oxide, another nitride or nothing, it wrongly grew the conductor in 11 (4 with that crowding), and nothing in 14. With O₂ or O₃ as the only co-reactant, all 12 processes of Co, Cu, Ni and W really gave oxides, but it gave the metal in 7. It was off by a mean 122 K (23% of the absolute temperature; +89 K with its sign) in 11 lowest reported temperatures of growth, most of all on the nitrides, against 79 K for guessing their median. In 11 temperatures of decomposition, many only bounds and none on Cu or Ni, it was off by 264 K (51%; +264 K), or 135 K (26%; +84 K) with graphite, against 66 K. Those figures count as 650 °C the 2 that didn't grow below that, and the 7 that didn't decompose (1 with graphite).", "Against the tabulated enthalpies of 26 whole reactions of 12 precursors (halides, carbonyls and RuO₄), for each molecule of precursor, the mean absolute error was 1.57 eV (47% of the mean size) in rev-vdW-DF2, 1.59 (47%) in r²SCAN+rVV10, 1.94 (57%) in optB88-vdW and 1.76 (52%) in RPBE. Every one was too far uphill in every method, so the methods' spread doesn't show this error. VASP repeated three of them in all but RPBE, and was a further 0.05 to 0.36 eV uphill (2% to 13% of the error). In rev-vdW-DF2, 93 differences between them of over 0.3 eV (5.1 on average) were 15% off, and 95% had the right sign. So rev-vdW-DF2 missed our pass mark (0.5 eV and 15%). For 3 that burn two precursors' ligands, the mean absolute error was 5.53 eV (8.9% of the mean size) in rev-vdW-DF2, 4.46 (7.1%) in r²SCAN+rVV10, 5.67 (9.1%) in optB88-vdW and 4.88 (7.8%) in RPBE. So rev-vdW-DF2 missed our pass mark (the same).", "Against 15 barriers of small molecules on Ru, Rh, Ir and NiAl, derived from measurements (three are those of functionals that match molecular beams, one of them RPBE), the mean absolute error was 0.41 eV (46% of the mean size) in rev-vdW-DF2, 0.50 (55%) in r²SCAN+rVV10, 0.35 (39%) in optB88-vdW and 0.16 (18%) in RPBE. On average rev-vdW-DF2 put the 7 from the gas 0.56 eV (77%) too low, the 5 splittings on the surface 0.29 eV (31%) too low and the 3 recombinations 0.28 eV (22%) too high. In rev-vdW-DF2, 29 differences between them of over 0.2 eV (0.87 on average) were 58% off, and 86% had the right sign. So rev-vdW-DF2 missed our pass mark (0.2 eV and 25%, with differences under 50% off and 85% right in sign). RPBE met it. Trends between faces are barely tested. No measured case had a halogen, a precursor or a large ligand, or was on Mo or a silicide.", "Against 9 binding energies of H, O and small molecules on Ru, Rh and Ir, derived from measurements, the mean absolute error was 0.33 eV (29% of the mean size) in rev-vdW-DF2, 0.49 (43%) in r²SCAN+rVV10, 0.33 (29%) in optB88-vdW and 0.29 (25%) in RPBE. In rev-vdW-DF2, all of them were too strong. RPBE's error is mostly that of NH₃ and two alkanes, which it binds too weakly or not at all. In rev-vdW-DF2, 7 differences between them of over 0.2 eV (0.61 on average) were 25% off, and 100% had the right sign. So rev-vdW-DF2 missed our pass mark (0.2 eV and 25%, with differences under 50% off and 85% right in sign). Trends between faces are barely tested. No measured case had a halogen, a precursor or a large ligand, or was on Mo or a compound."], "this_network": {"fragments": 74, "steps": {"with a saddle": 87, "with no saddle on their lowest proposed path": 1, "with an estimated top": 2, "dropped, since a fragment of theirs falls apart by itself": 1}, "layers": 13}, "how_steps_are_given": "Each functional's list is the reaction energy and the barrier (electronic, in eV), and log10 of the rate constant per second at 200, 300 and 400 °C. All are for the bare face, and count from reactants that lie apart, so crowding changes them. A rate is the constant times each reactant's coverage, and a landing's is for one site at its dose's pressure. The bonds and the prefactor are rev-vdW-DF2's, and the prefactor goes with the electronic barrier at 300 °C. The lists of fastest steps rank only scissions, chosen transfers and desorption, and not additions or most other reverse steps, which may be faster.", "cycle": {"simulation": "rev-vdW-DF2's at 400 °C", "outcome": "no growth of TiSi2, with solid TiC favoured", "route": "A closed route for one unit of film, which doesn't run at any useful rate. It's pieced together from the commonest steps in any of that simulation's cycles, with a preference for taking up a co-reactant and for ordinary by-products.", "net": {"reaction": "Ti(C6H6)2(g) + 2 SiCl4(g) + 7 H2(g) → TiSi2(s) + C6H6(g) + 3 C2H4(g) + 8 HCl(g)", "electronic energy, and free energy at 200, 300 and 400 °C with each gas at 1 bar, in eV": {"rev-vdW-DF2": [5.05, 3.35, 2.91, 2.48], "r²SCAN+rVV10": [5.41, 3.72, 3.27, 2.84], "optB88-vdW": [5.53, 3.84, 3.39, 2.96], "RPBE": [3.76, 2.07, 1.62, 1.19]}, "agreement": "The functionals agree on the sign at 300 °C, where they differ by up to 1.77 eV, or 63% of its mean size.", "by_other_methods": {"about": "Enthalpy at 298 K, partly from measurement. The gases and the solid's free atoms are in each method, in Gaussians, with rev-vdW-DF2's vibrations. The atoms condense by their elements' measured enthalpies of sublimation (CRC Handbook, 2000), and a compound forms from its elements in rev-vdW-DF2. It has no spin–orbit coupling, whose lowering of a heavy atom would put deposition further downhill. No rate or simulation uses it. Against the tabulated enthalpies of 12 reductions of gaseous halides and oxides by H₂, the mean absolute error was 0.46 eV (20% of the mean size) in ωB97M-V, 0.55 (23%) in ωB97M(2) and 0.35 (15%) in CCSD(T). So ωB97M-V missed our pass mark (0.5 eV and 15%). On the 26 reactions by which the slabs' methods were checked, the mean absolute error was 0.72 eV (21% of the mean size) in ωB97M-V, 0.85 (25%) in ωB97M(2) and 0.32 (9.4%) in CCSD(T). On the 3 that burn ligands, the mean absolute error was 1.68 eV (2.7% of the mean size) in ωB97M-V, 1.68 (2.7%) in ωB97M(2) and 0.32 (2.1%) in CCSD(T) (on the 1 that gave a value). No scored case had Rh or Ir.", "enthalpy_at_25_°C_eV": {"CCSD(T)": 4.92, "ωB97M-V": 4.33, "ωB97M(2)": 4.97}}}, "doses": [{"dose": "Ti(C6H6)2", "sum": "Ti(C6H6)2(g) → Ti(C6H6)* + C6H6(g)", "steps": [{"step": "Ti(C6H6)2(g) → Ti(C6H6)2*", "rev-vdW-DF2": [-0.89, 0.0, 3.8, 3.7, 3.7], "r²SCAN+rVV10": [-0.98, 0.0, 3.8, 3.7, 3.7], "optB88-vdW": [-1.01, 0.0, 3.8, 3.7, 3.7], "RPBE": [0.12, 0.12, -2.5, -1.9, -1.5]}, {"step": "Ti(C6H6)2* → Ti(C6H6)* + C6H6*", "note": "Its top isn't a converged saddle, but is held where a learned potential's was.", "rev-vdW-DF2": [-2.13, 0.21, 10.3, 10.7, 10.9], "r²SCAN+rVV10": [-2.24, 0.14, 11.1, 11.3, 11.5], "optB88-vdW": [-2.12, 0.21, 10.3, 10.7, 11.0], "RPBE": [-1.99, 0.31, 9.2, 9.8, 10.2], "log10_prefactor": 12.5}, {"step": "C6H6* → C6H6(g)", "rev-vdW-DF2": [0.49, 0.49, 10.6, 11.3, 11.8], "r²SCAN+rVV10": [0.51, 0.51, 10.4, 11.1, 11.6], "optB88-vdW": [0.58, 0.58, 9.6, 10.5, 11.1], "RPBE": [-0.18, 0.0, 13.0, 13.1, 13.1], "log10_prefactor": 15.6}]}, {"dose": "SiCl4", "sum": "Ti(C6H6)* + 2 SiCl4(g) → TiSi2(s) + 2 CHCC* + 2 H2(g) + 8 Cl*", "steps": [{"step": "Ti(C6H6)* → Ti(cyclo[CCHCHCHCHCH])* + H*", "rev-vdW-DF2": [0.39, 2.0, -6.8, -3.5, -1.1], "r²SCAN+rVV10": [0.36, 2.1, -7.9, -4.3, -1.8], "optB88-vdW": [0.42, 2.09, -7.8, -4.2, -1.7], "RPBE": [0.51, 2.14, -8.3, -4.7, -2.1], "bonds_at_the_saddle": "C–H 1.62 Å", "log10_prefactor": 14.1}, {"step": "Ti(cyclo[CCHCHCHCHCH])* → Ti* + cyclo[CCHCHCHCHCH]*", "rev-vdW-DF2": [0.94, -8.2, -4.5, -1.8], "r²SCAN+rVV10": [0.95, 2.14, -9.3, -5.4, -2.6], "optB88-vdW": [0.86, 1.95, -7.3, -3.7, -1.2], "RPBE": [0.76, 2.07, -8.5, -4.7, -2.0], "bonds_at_the_saddle": "Ti–C 2.40 Å", "log10_prefactor": 13.5}, {"step": "SiCl4(g) → SiCl4*", "times": "2", "rev-vdW-DF2": [-0.35, 0.0, 4.8, 4.8, 4.6], "r²SCAN+rVV10": [-0.36, 0.0, 4.8, 4.8, 4.6], "optB88-vdW": [-0.46, 0.0, 4.8, 4.8, 4.7], "RPBE": [0.19, 0.19, -0.5, 0.0, 0.5]}, {"step": "cyclo[CCHCHCHCHCH]* → CHCHCHCHCHC*", "rev-vdW-DF2": [0.36, 1.13, 1.0, 2.9, 4.2], "r²SCAN+rVV10": [0.25, 1.21, 0.2, 2.2, 3.7], "optB88-vdW": [0.48, 1.26, -0.4, 1.8, 3.3], "RPBE": [0.85, 1.67, -4.7, -1.8, 0.2], "bonds_at_the_saddle": "C–C 2.15 Å", "log10_prefactor": 12.8}, {"step": "SiCl4* → SiCl3* + Cl*", "times": "2", "note": "Its top is the highest of several saddles.", "rev-vdW-DF2": [-1.21, 0.52, 6.8, 7.8, 8.4], "r²SCAN+rVV10": [-1.3, 0.63, 5.7, 6.8, 7.6], "optB88-vdW": [-1.15, 0.56, 6.4, 7.5, 8.2], "RPBE": [-0.62, 0.99, 1.8, 3.6, 4.9], "bonds_at_the_saddle": "Cl–Si 2.14 Å", "log10_prefactor": 12.4}, {"step": "CHCHCHCHCHC* → CHCHCCHCHC* + H*", "rev-vdW-DF2": [-0.63, 0.7, 7.0, 8.1, 8.9], "r²SCAN+rVV10": [-0.63, 0.85, 5.5, 6.8, 7.8], "optB88-vdW": [-0.6, 0.71, 7.0, 8.1, 8.9], "RPBE": [-0.31, 0.79, 6.1, 7.4, 8.3], "bonds_at_the_saddle": "C–H 1.57 Å", "log10_prefactor": 14.3}, {"step": "CHCHCCHCHC* → CCHCHCCHC* + H*", "rev-vdW-DF2": [0.5, 0.89, 5.7, 7.1, 8.2], "r²SCAN+rVV10": [0.45, 0.9, 5.6, 7.1, 8.1], "optB88-vdW": [0.47, 0.9, 5.6, 7.0, 8.1], "RPBE": [0.35, 0.75, 7.2, 8.4, 9.2], "bonds_at_the_saddle": "C–H 1.59 Å", "log10_prefactor": 15.0}, {"step": "CCHCHCCHC* → CCHCHC* + CHC*", "rev-vdW-DF2": [0.37, 1.13, 1.1, 3.1, 4.5], "r²SCAN+rVV10": [0.36, 1.37, -1.5, 1.0, 2.7], "optB88-vdW": [0.41, 1.26, -0.3, 1.9, 3.5], "RPBE": [0.43, 1.43, -2.1, 0.4, 2.2], "bonds_at_the_saddle": "C–C 2.11 Å", "log10_prefactor": 13.0}, {"step": "SiCl3* → SiCl2* + Cl*", "times": "2", "rev-vdW-DF2": [-0.6, 0.35, 8.8, 9.5, 9.9], "r²SCAN+rVV10": [-0.65, 0.55, 6.8, 7.8, 8.5], "optB88-vdW": [-0.5, 0.42, 8.1, 8.8, 9.4], "RPBE": [-0.47, 0.42, 8.1, 8.9, 9.4], "bonds_at_the_saddle": "Cl–Si 2.39 Å", "log10_prefactor": 12.6}, {"step": "CCHCHC* → CHCHC* + C*", "rev-vdW-DF2": [-0.46, 1.37, -1.1, 1.4, 3.2], "r²SCAN+rVV10": [-0.46, 1.48, -2.2, 0.5, 2.4], "optB88-vdW": [-0.51, 1.33, -0.6, 1.8, 3.5], "RPBE": [-0.29, 1.39, -1.3, 1.2, 3.0], "bonds_at_the_saddle": "C–C 2.14 Å", "log10_prefactor": 13.5}, {"step": "SiCl2* → SiCl* + Cl*", "times": "2", "rev-vdW-DF2": [-0.72, 0.4, 8.2, 9.0, 9.5], "r²SCAN+rVV10": [-0.73, 0.6, 6.2, 7.3, 8.0], "optB88-vdW": [-0.6, 0.45, 7.7, 8.5, 9.1], "RPBE": [-0.56, 0.66, 5.4, 6.7, 7.5], "bonds_at_the_saddle": "Si–Cl 2.38 Å", "log10_prefactor": 12.5}, {"step": "CHCHC* → CHCC* + H*", "rev-vdW-DF2": [0.44, 1.53, -1.4, 1.2, 3.0], "r²SCAN+rVV10": [0.39, 1.6, -2.2, 0.5, 2.4], "optB88-vdW": [0.44, 1.59, -2.0, 0.7, 2.6], "RPBE": [0.52, 1.63, -2.5, 0.3, 2.2], "bonds_at_the_saddle": "C–H 1.34 Å", "log10_prefactor": 14.6}, {"step": "SiCl* → Cl* + Si*", "times": "2", "rev-vdW-DF2": [-0.18, 0.71, 5.0, 6.3, 7.2], "r²SCAN+rVV10": [-0.22, 0.82, 3.9, 5.4, 6.4], "optB88-vdW": [-0.23, 0.74, 4.7, 6.0, 7.0], "RPBE": [0.05, 0.78, 4.3, 5.7, 6.7], "bonds_at_the_saddle": "Si–Cl 2.57 Å", "log10_prefactor": 12.6}, {"step": "CHC* → CH* + C*", "rev-vdW-DF2": [-0.67, 0.79, 4.9, 6.3, 7.3], "r²SCAN+rVV10": [-0.9, 0.72, 5.7, 7.0, 7.9], "optB88-vdW": [-0.71, 0.8, 4.8, 6.2, 7.2], "RPBE": [-0.62, 0.78, 5.0, 6.4, 7.4], "bonds_at_the_saddle": "C–C 1.98 Å", "log10_prefactor": 13.3}, {"step": "2 C* → C2*", "rev-vdW-DF2": [0.84, 1.72, -5.1, -1.9, 0.3], "r²SCAN+rVV10": [0.97, 1.95, -7.5, -3.9, -1.4], "optB88-vdW": [0.97, 1.79, -5.8, -2.5, -0.2], "RPBE": [0.67, 1.69, -4.8, -1.6, 0.5], "bonds_at_the_saddle": "C–C 1.94 Å", "log10_prefactor": 13.2}, {"step": "C2* + CH* → CHCC*", "rev-vdW-DF2": [-0.15, 1.34, -1.1, 1.4, 3.2], "r²SCAN+rVV10": [-0.05, 1.63, -4.2, -1.2, 1.0], "optB88-vdW": [-0.21, 1.31, -0.7, 1.7, 3.4], "RPBE": [-0.09, 1.5, -2.8, 0.0, 1.9], "bonds_at_the_saddle": "C–C 2.12 Å", "log10_prefactor": 13.2}, {"step": "2 H* → H2*", "times": "2", "note": "Its top is the highest of several saddles.", "rev-vdW-DF2": [0.77, 0.95, 3.6, 5.5, 6.8], "r²SCAN+rVV10": [0.99, 1.16, 1.5, 3.7, 5.3], "optB88-vdW": [0.72, 0.92, 4.0, 5.9, 7.1], "RPBE": [0.57, 0.84, 4.9, 6.5, 7.7], "bonds_at_the_saddle": "H–H 0.77 Å", "log10_prefactor": 13.9}, {"step": "H2* → H2(g)", "times": "2", "rev-vdW-DF2": [0.05, 0.05, 11.1, 11.0, 11.0], "r²SCAN+rVV10": [0.04, 0.04, 11.2, 11.1, 11.0], "optB88-vdW": [0.06, 0.06, 11.0, 10.9, 10.9], "RPBE": [-0.01, 0.0, 11.7, 11.5, 11.4], "log10_prefactor": 11.5}, {"step": "Ti* → Ti(s)", "reaction_energy_eV": {"rev-vdW-DF2": 0.47, "r²SCAN+rVV10": 0.6, "optB88-vdW": 0.43, "RPBE": 0.49}}, {"step": "1/2 Ti(s) + Si* → 1/2 TiSi2(s)", "times": "2", "reaction_energy_eV": {"rev-vdW-DF2": -0.81, "r²SCAN+rVV10": -0.82, "optB88-vdW": -0.71, "RPBE": -0.78}}]}, {"dose": "H2", "sum": "2 CHCC* + 9 H2(g) + 8 Cl* → 3 C2H4(g) + 8 HCl(g)", "steps": [{"step": "CHCC* → C2* + CH*", "times": "2", "rev-vdW-DF2": [0.15, 1.49, -2.3, 0.4, 2.2], "r²SCAN+rVV10": [0.05, 1.68, -4.3, -1.3, 0.8], "optB88-vdW": [0.21, 1.51, -2.5, 0.2, 2.1], "RPBE": [0.09, 1.6, -3.4, -0.6, 1.4], "bonds_at_the_saddle": "C–C 2.12 Å", "log10_prefactor": 13.5}, {"step": "H2(g) → H2*", "times": "9", "rev-vdW-DF2": [-0.05, 0.0, 5.8, 5.7, 5.7], "r²SCAN+rVV10": [-0.04, 0.0, 5.8, 5.7, 5.7], "optB88-vdW": [-0.06, 0.0, 5.8, 5.7, 5.7], "RPBE": [0.01, 0.01, 5.8, 5.7, 5.7]}, {"step": "H2* → 2 H*", "times": "9", "note": "Its top is the highest of several saddles.", "rev-vdW-DF2": [-0.77, 0.18, 8.2, 8.5, 8.7], "r²SCAN+rVV10": [-0.99, 0.16, 8.4, 8.7, 8.9], "optB88-vdW": [-0.72, 0.2, 8.0, 8.4, 8.6], "RPBE": [-0.57, 0.27, 7.2, 7.7, 8.1], "bonds_at_the_saddle": "H–H 0.77 Å", "log10_prefactor": 10.1}, {"step": "C2* + H* → CHC*", "times": "2", "rev-vdW-DF2": [-0.37, 0.89, 4.1, 5.8, 6.9], "r²SCAN+rVV10": [-0.26, 1.03, 2.7, 4.5, 5.9], "optB88-vdW": [-0.4, 0.88, 4.2, 5.8, 6.9], "RPBE": [-0.35, 0.99, 3.0, 4.9, 6.1], "bonds_at_the_saddle": "C–H 1.50 Å", "log10_prefactor": 13.6}, {"step": "CHC* + H* → C2H2*", "times": "2", "rev-vdW-DF2": [-0.1, 0.41, 8.8, 9.5, 10.0], "r²SCAN+rVV10": [-0.15, 0.45, 8.3, 9.1, 9.7], "optB88-vdW": [-0.12, 0.44, 8.4, 9.2, 9.7], "RPBE": [-0.25, 0.41, 8.7, 9.5, 10.0], "bonds_at_the_saddle": "C–H 1.56 Å", "log10_prefactor": 13.1}, {"step": "2 CH* → C2H2*", "rev-vdW-DF2": [0.75, 1.44, -2.7, 0.0, 1.9], "r²SCAN+rVV10": [0.95, 1.64, -4.9, -1.8, 0.4], "optB88-vdW": [0.75, 1.5, -3.3, -0.5, 1.5], "RPBE": [0.67, 1.44, -2.7, 0.0, 1.9], "bonds_at_the_saddle": "C–C 1.89 Å", "log10_prefactor": 12.7}, {"step": "C2H2* + H* → CH2CH*", "times": "3", "rev-vdW-DF2": [-0.15, 0.59, 7.4, 8.4, 9.1], "r²SCAN+rVV10": [-0.08, 0.7, 6.2, 7.4, 8.3], "optB88-vdW": [-0.19, 0.65, 6.8, 7.9, 8.7], "RPBE": [-0.23, 0.67, 6.5, 7.7, 8.5], "bonds_at_the_saddle": "C–H 1.62 Å", "log10_prefactor": 13.6}, {"step": "CH2CH* + H* → C2H4*", "times": "3", "rev-vdW-DF2": [0.06, 0.88, 4.0, 5.6, 6.6], "r²SCAN+rVV10": [0.03, 0.93, 3.5, 5.1, 6.2], "optB88-vdW": [0.07, 0.98, 3.0, 4.7, 5.9], "RPBE": [-0.07, 0.98, 3.0, 4.7, 5.9], "bonds_at_the_saddle": "C–H 1.60 Å", "log10_prefactor": 13.3}, {"step": "C2H4* → C2H4(g)", "times": "3", "rev-vdW-DF2": [1.18, 1.18, 4.8, 6.9, 8.3], "r²SCAN+rVV10": [1.41, 1.41, 2.4, 4.9, 6.6], "optB88-vdW": [1.13, 1.13, 5.4, 7.4, 8.7], "RPBE": [0.52, 0.52, 11.9, 12.7, 13.1], "log10_prefactor": 17.3}, {"step": "Cl* + H* → HCl*", "times": "8", "rev-vdW-DF2": [1.66, 1.71, -4.5, -1.3, 0.9], "r²SCAN+rVV10": [1.87, 1.92, -6.7, -3.1, -0.7], "optB88-vdW": [1.63, 1.7, -4.3, -1.2, 1.0], "RPBE": [1.31, 1.49, -2.0, 0.7, 2.6], "bonds_at_the_saddle": "Cl–H 1.43 Å", "log10_prefactor": 13.7}, {"step": "HCl* → HCl(g)", "times": "8", "rev-vdW-DF2": [0.25, 0.25, 11.9, 12.2, 12.4], "r²SCAN+rVV10": [0.24, 0.24, 11.9, 12.2, 12.4], "optB88-vdW": [0.28, 0.28, 11.5, 11.9, 12.2], "RPBE": [0.01, 0.01, 13.0, 13.1, 13.1], "log10_prefactor": 14.4}]}]}, "competing_reactions": {"fastest_steps_of_each_reactant_and_ligand": {"Ti(C6H6)2*": [{"step": "Ti(C6H6)2* → Ti(C6H6)* + C6H6*", "values": "as above"}, {"step": "Ti(C6H6)2* → Ti(C6H6)2(g)", "rev-vdW-DF2": [0.89, 0.89, 8.4, 9.8, 10.8], "r²SCAN+rVV10": [0.98, 0.98, 7.4, 9.0, 10.1], "optB88-vdW": [1.01, 1.01, 7.1, 8.7, 9.9], "RPBE": [-0.12, 0.0, 13.0, 13.1, 13.1], "log10_prefactor": 17.6}, {"step": "Ti(C6H6)2* → Ti(cyclo[CCHCHCHCHCH])(C6H6)* + H*", "rev-vdW-DF2": [-1.4, 0.46, 8.1, 8.7, 9.2], "r²SCAN+rVV10": [-1.56, 0.45, 8.1, 8.7, 9.2], "optB88-vdW": [-1.35, 0.55, 7.0, 7.8, 8.4], "RPBE": [-0.73, 1.11, 1.1, 3.0, 4.3], "bonds_at_the_saddle": "C–H 1.70 Å", "log10_prefactor": 12.7}], "SiCl4*": [{"step": "SiCl4* → SiCl4(g)", "rev-vdW-DF2": [0.35, 0.35, 12.5, 13.0, 13.1], "r²SCAN+rVV10": [0.36, 0.36, 12.5, 12.9, 13.1], "optB88-vdW": [0.46, 0.46, 11.4, 12.1, 12.5], "RPBE": [-0.19, 0.0, 13.0, 13.1, 13.1], "log10_prefactor": 16.1}, {"step": "SiCl4* → SiCl3* + Cl*", "values": "as above"}], "H2*": [{"step": "H2* → H2(g)", "values": "as above"}, {"step": "H2* → 2 H*", "values": "as above"}], "C6H6*": [{"step": "C6H6* → C6H6(g)", "values": "as above"}, {"step": "C6H6* → cyclo[CCHCHCHCHCH]* + H*", "rev-vdW-DF2": [-0.36, 1.11, 1.9, 3.7, 5.0], "r²SCAN+rVV10": [-0.51, 1.12, 1.8, 3.6, 4.9], "optB88-vdW": [-0.28, 1.25, 0.4, 2.5, 3.9], "RPBE": [-0.01, 1.47, -1.9, 0.6, 2.3], "bonds_at_the_saddle": "C–H 1.54 Å", "log10_prefactor": 13.5}]}, "the_precursor_alone": {"about": "One dose and purge of the precursor on the clean face at 400 °C, in rev-vdW-DF2's simulation.", "gases_given_off_less_taken_up_per_nm2": {"Ti(C6H6)2(g)": -2.8, "C6H6(g)": 2.8, "H2(g)": 0.84}, "left_on_each_nm2": {"Si*": 3.8, "Ti(C6H6)*": 1.5, "Ti(cyclo[CCHCHCHCHCH])*": 1.2, "C*": 0.17, "CHCC*": 0.15}, "one_of_its_routes": "Ti(C6H6)2(g) → Ti(C6H6)* + C6H6(g)", "steps": [{"step": "Ti(C6H6)2(g) → Ti(C6H6)2*", "values": "as above"}, {"step": "Ti(C6H6)2* → Ti(C6H6)* + C6H6*", "values": "as above"}, {"step": "C6H6* → C6H6(g)", "values": "as above"}]}, "by_thermodynamics": {"about": "Each reactant's most favourable overall reaction by itself or with the film, whatever its rate, among the calculated solids and this network's gases, by rev-vdW-DF2's free energy at 300 °C.", "Ti(C6H6)2": {"reaction": "11/3 TiSi2(s) + Ti(C6H6)2(g) → 22/3 SiC(s) + 14/3 TiC(s) + 6 H2(g)", "electronic energy, and free energy at 200, 300 and 400 °C with each gas at 1 bar, in eV": {"rev-vdW-DF2": [-7.34, -10.82, -11.26, -11.71], "r²SCAN+rVV10": [-8.46, -11.94, -12.38, -12.83], "optB88-vdW": [-8.57, -12.06, -12.5, -12.94], "RPBE": [-3.39, -6.87, -7.31, -7.76]}, "agreement": "The functionals agree on the sign at 300 °C, where they differ by up to 5.19 eV, or 48% of its mean size."}, "SiCl4": {"reaction": "TiSi2(s) + SiCl4(g) → 3 Si(s) + TiCl4(g)", "electronic energy, and free energy at 200, 300 and 400 °C with each gas at 1 bar, in eV": {"rev-vdW-DF2": [-0.27, -0.35, -0.36, -0.38], "r²SCAN+rVV10": [-0.23, -0.3, -0.32, -0.34], "optB88-vdW": [-0.7, -0.78, -0.79, -0.81], "RPBE": [-0.36, -0.43, -0.45, -0.47]}, "agreement": "The functionals agree on the sign at 300 °C, where they differ by up to 0.47 eV, or 98% of its mean size."}, "H2": "none"}, "decomposition_in_the_gas": {"method": "Single points in Gaussian bases in our DFT code, on PBE0-D3(BJ) structures, for the single steps that a search with the learned potential OrbMol-v2 found likeliest. Saddles have transition-state theory's rates, and bonds that break without one a ceiling, from rejoining at every collision. The rates are for 10 Pa of the vapour in 100 Pa of N2, and are forward ones alone, so less is lost where the products rejoin. Surfaces, chains and routes of several steps aren't counted, and can be far faster. Against 5 measured rates of silanes' and aluminium alkyls' eliminations at high pressure, the rates were off by a mean factor of 18.1 in ωB97M-V, 19.8 in PBE0-D3(BJ) and 86.0 in r²SCAN-D4. As free-energy barriers, in ωB97M-V, 8 differences between them of over 0.2 eV (0.68 on average) were 29% off, and 100% had the right sign. So ωB97M-V missed our pass mark (tenfold, with differences under 50% off and 85% right in sign). No transition metal's rate was checked, nor the slowing at low pressure. These rates aren't in the simulation.", "Ti(C6H6)2": {"fastest_at_400_°C": "Ti(C6H6)2 → Ti(C6H6) + C6H6", "doubts": ["Some of these results are doubtful; see the notes after them."], "log10 of a ceiling on the calculated channels' forward rate per second at 200, 300 and 400 °C": {"ωB97M-V": [-10.7, -5.3, -1.5], "PBE0-D3(BJ)": [-13.1, -7.3, -3.2], "r²SCAN-D4": [-14.2, -8.2, -4.0], "ωB97M(2)": [-18.5, -11.7, -7.0], "CCSD(T)": [-18.9, -12.1, -7.3]}, "notes_on_the_results": {"doubts": ["The fastest channel, Ti(C6H6)2 → Ti(C6H6) + C6H6, needs a change of spin, so its real rate may be lower by many powers of ten.", "ωB97M-V's energy of Ti(C6H6)2 → Ti(C6H6) + C6H6 is 75 kJ/mol below CCSD(T)'s 360 (both electronic), so the main value is unsure.", "The energy of Ti(C6H6)2 → Ti(C6H6) + C6H6 by ωB97M(2) lies 39 kJ/mol outside the other functionals' 286 to 318 (all electronic). Either side may be wrong."]}}, "SiCl4": {"fastest_at_400_°C": "SiCl4 → SiCl3 + Cl", "log10 of a ceiling on the calculated channels' forward rate per second at 200, 300 and 400 °C": {"ωB97M-V": [-33.7, -25.2, -19.3], "PBE0-D3(BJ)": [-31.8, -23.6, -18.0], "r²SCAN-D4": [-31.6, -23.5, -17.9], "ωB97M(2)": [-33.3, -24.9, -19.1], "CCSD(T)": [-32.7, -24.4, -18.6]}}, "H2": {"fastest_at_400_°C": "H2 → 2 H", "log10 of a ceiling on the calculated channels' forward rate per second at 200, 300 and 400 °C": {"ωB97M-V": [-39.8, -31.6, -25.8], "PBE0-D3(BJ)": [-38.0, -30.1, -24.5], "r²SCAN-D4": [-39.4, -31.3, -25.6], "ωB97M(2)": [-39.8, -31.6, -25.8], "CCSD(T)": [-40.2, -31.9, -26.1]}}}}, "simulated_growth": {"about": "Simulated every 25 °C. Growth is the metal's atoms a nm² in the last cycle, and counts from 0.15. It's unlimited, as in chemical vapour deposition, if it's over 30 or if a dose of the precursor by itself still deposits over a quarter as much after 200 to 1,900 s of it, on the shared steps, which lack any traps or routes that this cycle's add. That deposit may then still be changing, by tenfold or more. What one reactant deposits otherwise is named at about that share, and etching is a net loss of the metal. Such rates assume an endless supply of gas. Self-limited growth needn't be saturated, since the cycle may clear the residues that stop a reactant by itself. A window is where growth is self-limited, the metal's share of the deposit is within 9 at.% of the film's, the precursor doesn't go on depositing with its residues, and no foreign solid is named. One is named only if it's favoured at the end of every dose (in unlimited growth, of the precursor's), among the elements and the incomplete set of compounds, nearly all binary, that were calculated. The face also has to hold over one atom a nm² of each of its foreign elements, even if only in whole ligands, so a solid may be favoured within a window too. Of several, the one that gains most for each of its atoms is named, though another may be more stable. All four functionals put every checked deposition from a halide, a carbonyl or RuO4 too far uphill, by about half of its enthalpy's mean size, so a lack of growth, or etching, may be false even where they agree.", "doubt": "Any metal from the precursor by itself grows at this compound face's rates, though it would soon cover the face, so such growth may be false. The precursor's carbon has no sink in the model's main runs, so any that stays shuts the face, and limits the growth by assumption. A lack of deposition by the precursor alone, or a window's upper end, is therefore no sign that it's stable. In the other limit, if its carbon can also become graphite with no barrier, which may be too easy, the precursor alone first goes on depositing at 400 °C in rev-vdW-DF2. Only bare C atoms and chains become graphite, so any other fragments can jam the face, and delay that by over 100 K. ", "rev-vdW-DF2": {"outcomes": {"50 to 75 °C": "no growth of TiSi2, with solid TiC favoured", "100 to 325 °C": "no growth of TiSi2, with solid C favoured", "350 to 600 °C": "no growth of TiSi2, with solid TiC favoured", "625 to 650 °C": "no growth of TiSi2, with solid TiC favoured; the precursor by itself deposits more if its residues can form TiC"}, "°C": [100, 150, 200, 250, 300, 350, 400], "Ti in a cycle": [0, 0, 0, 0, 0, 0.024, 0.081], "Si in a cycle": [0, 0, 0, 0, 0, 0.022, 0.078], "Ti from the precursor alone, with no sink for its carbon": [0, 0, 0, 0, 0, 0.013, 0.015], "Ti from the precursor alone, if its residues can form solids, and its carbon graphite, with no barrier": [0, 0, 0, 0, 0, 0.014, 0.26], "still_changing_in_the_last_cycle": "350 °C", "C left in broken ligands by its first dose": [0.045, 0.071, 0.1, 0.14, 0.22, 1.0, 7.7], "at_400_°C_where_the_cycles_give_no_growth": {"left_on_each_nm2": {"Si*": 3.6, "C*": 3.3, "Ti(C6H6)*": 0.19, "Ti(cyclo[CCHCHCHCHCH])*": 0.14}, "most_limiting_step": "Ti(C6H6)2* → Ti(C6H6)* + C6H6*, in the dose and purge of Ti(C6H6)2. Its barrier on the bare face is 0.21 eV. Made ten times faster both ways, it raises the growth a few cycles later from 0.081 to 0.3, the most of 23 tried that pile up no residue. Over the last 20 of 200 more cycles the mean growth is 0.28 with that haste, and 0.081 without."}}, "r²SCAN+rVV10": {"outcomes": {"50 to 75 °C": "no growth of TiSi2", "100 to 150 °C": "no growth of TiSi2, with solid SiC favoured", "175 to 200 °C": "no growth of TiSi2, with solid C favoured", "225 to 375 °C": "no growth of TiSi2, with solid SiC favoured", "400 to 425 °C": "no growth of TiSi2, with solid TiC favoured", "450 to 650 °C": "self-limited growth, off the film's composition, with solid TiC favoured"}, "°C": [100, 150, 200, 250, 300, 350, 400], "Ti in a cycle": [0, 0, 0, 0, 0, 0, 0.054], "Si in a cycle": [0, 0, 0, 0, 0, 0, 0.052], "Ti from the precursor alone, with no sink for its carbon": [0, 0, 0, 0, 0, 0, 0.022], "Ti from the precursor alone, if its residues can form solids, and its carbon graphite, with no barrier": [0, 0, 0, 0, 0, 0, 0.046], "still_changing_in_the_last_cycle": "425 to 475 °C", "C left in broken ligands by its first dose": [0, 0.0061, 0.01, 0.028, 0.048, 0.18, 1.8], "at_400_°C_where_the_cycles_give_no_growth": {"left_on_each_nm2": {"Ti(C6H6)*": 2.1, "Si*": 2.1, "TiCl*": 1.9, "CHCC*": 0.4}, "most_limiting_step": "Ti(C6H6)* → Ti* + C6H6*, in the dose and purge of H2. Its barrier on the bare face is 2.30 eV. Made ten times faster both ways, it raises the growth a few cycles later from 0.054 to 0.17, the most of 24 tried that pile up no residue. Over the last 20 of 200 more cycles the mean growth is 0.13 with that haste, and 0.07 without. It makes a bare adatom, which real growth may not need."}}, "optB88-vdW": {"outcomes": {"50 °C": "no growth of TiSi2", "75 to 125 °C": "no growth of TiSi2, with solid SiC favoured", "150 to 275 °C": "no growth of TiSi2, with solid C favoured", "300 °C": "no growth of TiSi2, with solid SiC favoured", "325 to 500 °C": "no growth of TiSi2, with solid TiC favoured", "525 to 575 °C": "no growth of TiSi2, with solid TiC favoured; the precursor by itself deposits more if its residues can form TiC", "600 to 650 °C": "self-limited growth, off the film's composition, with solid TiC favoured; the precursor by itself deposits more if its residues can form TiC"}, "°C": [100, 150, 200, 250, 300, 350, 400], "Ti in a cycle": [0, 0, 0, 0, 0.011, 0.054, 0.081], "Si in a cycle": [0, 0, 0, 0, 0, 0.053, 0.078], "Ti from the precursor alone, with no sink for its carbon": [0, 0, 0, 0, 0, 0.021, 0], "Ti from the precursor alone, if its residues can form solids, and its carbon graphite, with no barrier": [0, 0, 0, 0, 0, 0.066, 0.96], "earlier_cycles_that_did_grow_where_the_last_doesn't,_if_ten_or_more": {"350 °C": 10}, "C left in broken ligands by its first dose": [0, 0, 0, 0.015, 0.031, 0.2, 2.0], "at_400_°C_where_the_cycles_give_no_growth": {"left_on_each_nm2": {"C*": 3.7, "Si*": 3.7, "TiCl*": 0.084}, "most_limiting_step": "Ti(C6H6)2* → Ti(C6H6)* + C6H6*, in the dose and purge of Ti(C6H6)2. Its barrier on the bare face is 0.21 eV. Made ten times faster both ways, it raises the growth a few cycles later from 0.081 to 0.5, the most of 26 tried that pile up no residue. Over the last 20 of 200 more cycles the mean growth is 0.48 with that haste, and 0.081 without."}}, "RPBE": {"outcomes": {"50 to 650 °C": "no growth of TiSi2"}, "°C": [100, 150, 200, 250, 300, 350, 400], "Ti in a cycle": [0, 0, 0, 0, 0, 0, 0], "Si in a cycle": [0, 0, 0, 0, 0, 0, 0], "Ti from the precursor alone, with no sink for its carbon": [0, 0, 0, 0, 0, 0, 0], "Ti from the precursor alone, if its residues can form solids, and its carbon graphite, with no barrier": [0, 0, 0, 0, 0, 0, 0], "C left in broken ligands by its first dose": [0, 0, 0, 0, 0, 0, 0], "at_400_°C_where_the_cycles_give_no_growth": {"left_on_each_nm2": {"Si*": 3.8}, "most_limiting_step": "Ti(C6H6)2* → Ti(C6H6)* + C6H6*, in the dose and purge of Ti(C6H6)2. Its barrier on the bare face is 0.31 eV. Made ten times faster both ways, it raises the growth a few cycles later from 0.00097 to 0.0096, the most of 3 tried that pile up no residue. Over the last 20 of 200 more cycles the mean growth is 0.0096 with that haste, and 0.00097 without."}}, "rev-vdW-DF2, if every adsorbate crowds every other": {"50 to 75 °C": "no growth of TiSi2, with solid SiC favoured", "100 to 350 °C": "no growth of TiSi2, with solid C favoured", "375 to 400 °C": "no growth of TiSi2, with solid TiC favoured", "425 to 525 °C": "self-limited growth, off the film's composition, with solid TiC favoured", "550 °C": "self-limited growth, off the film's composition, with solid TiC favoured; the precursor by itself deposits more if its residues can form TiC", "575 to 650 °C": "unlimited growth, off the film's composition, with solid TiC favoured"}, "rev-vdW-DF2, if a metal atom can join or leave the film with one halogen, as at a kink": {"50 to 75 °C": "no growth of TiSi2, with solid TiC favoured", "100 to 325 °C": "no growth of TiSi2, with solid C favoured", "350 to 600 °C": "no growth of TiSi2, with solid TiC favoured", "625 to 650 °C": "no growth of TiSi2, with solid TiC favoured; the precursor by itself deposits more if its residues can form TiC"}}, "one_simulated_cycle": {"about": "Cycle 71 of rev-vdW-DF2's simulation at 400 °C, on each nm². Only the largest amounts are given.", "doses": [{"dose": "Ti(C6H6)2", "gases_given_off_less_taken_up": {"C6H6(g)": 0.13, "Ti(C6H6)2(g)": -0.13, "H2(g)": 0.077}, "left_after_its_purge": {"Si*": 3.6, "C*": 3.1, "Ti(cyclo[CCHCHCHCHCH])*": 0.26, "Ti(C6H6)*": 0.18, "TiCl*": 0.14, "CHCC*": 0.11}, "change_in_solids": {"TiSi(s)": -0.065}}, {"dose": "SiCl4", "gases_given_off_less_taken_up": {"H2(g)": 0.17, "SiCl4(g)": -0.078, "TiCl4(g)": 0.036, "TiCl3(g)": 0.0085}, "left_after_its_purge": {"Si*": 3.5, "C*": 3.0, "Ti(cyclo[CCHCHCHCHCH])*": 0.31, "CHCC*": 0.23, "TiCl*": 0.2, "Cl*": 0.11}, "change_in_solids": {"TiSi(s)": 0.7, "Ti5Si4(s)": -0.15, "TiSi2(s)": 0.04}}, {"dose": "H2", "gases_given_off_less_taken_up": {"H2(g)": -0.66, "C2H4(g)": 0.34, "HCl(g)": 0.14, "C6H6(g)": 0.0072}, "left_after_its_purge": {"Si*": 3.6, "C*": 3.3, "Ti(C6H6)*": 0.19, "Ti(cyclo[CCHCHCHCHCH])*": 0.14, "TiCl*": 0.14}, "change_in_solids": {"TiSi(s)": -0.57, "Ti5Si4(s)": 0.14, "TiSi2(s)": -0.039}}]}, "simulated_window_up_to_400_°C": {"rev-vdW-DF2": "none", "r²SCAN+rVV10": "none", "optB88-vdW": "none", "RPBE": "none", "agreement": "No functional has one.", "rev-vdW-DF2, if every adsorbate crowds every other": "none", "rev-vdW-DF2, if a metal atom can join or leave the film with one halogen, as at a kink": "none"}}